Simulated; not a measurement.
{"formula": "Ca2RuO4", "space_group": "P2_1/c", "property": "Raman spectrum", "method": {"name": "harmonic modes at Γ, from force constants by displacements in r²SCAN", "program": "The DFT code, with our own scripts for the modes and their symmetries", "known_error": "In our tests on 8 metals, half of 23 measured Raman lines were met within 2.1%, but three were 13 to 15% off."}, "notes": ["Only a few kinds of bond are examined in naming a mode's motion, so it may also stretch others.", "The lines' areas aren't calculated.", "The magnetic order has less symmetry than the atoms, and the modes are averaged over its domains, so any splitting that it causes is left out.", "Scattering by magnons is left out.", "The k-points can move a metal's low modes far: in our tests a denser mesh raised one by half in one metal, and made a large imaginary one real in another.", "The remaining notes are on the crystal's structure and ground state.", "Without a U, r²SCAN can turn an insulating oxide or halide with moments into a metal.", "r²SCAN can give a metal moments that are too large, or that the real one lacks, and can choose the wrong order."], "caution": "Some of these results are doubtful; see the notes after them.", "values": {"lines_allowed_by_symmetry": 18, "strongest_line_cm-1": null, "strongest_line_percent_of_area": null, "strongest_line_efficiency_1e-9_per_cm_per_sr": null, "total_efficiency_1e-9_per_cm_per_sr": null, "lines": [{"frequency_cm-1": 127, "symmetry": "Ag", "kinetic_energy_and_motion": "Ca 64%, O 36%"}, {"frequency_cm-1": 161, "symmetry": "Bg", "kinetic_energy_and_motion": "Ca 58%, O 42%"}, {"frequency_cm-1": 171, "symmetry": "Bg", "kinetic_energy_and_motion": "Ca 85%, O 15%"}, {"frequency_cm-1": 196, "symmetry": "Ag", "kinetic_energy_and_motion": "Ca 84%, O 16%"}, {"frequency_cm-1": 200, "symmetry": "Ag", "kinetic_energy_and_motion": "O 59%, Ca 41%"}, {"frequency_cm-1": 244, "symmetry": "Bg", "kinetic_energy_and_motion": "Ca 80%, O 20%"}, {"frequency_cm-1": 245, "symmetry": "Ag", "kinetic_energy_and_motion": "O 90%"}, {"frequency_cm-1": 273, "symmetry": "Ag", "kinetic_energy_and_motion": "O 57%, Ca 43%"}, {"frequency_cm-1": 280, "symmetry": "Bg", "kinetic_energy_and_motion": "Ca 58%, O 42%"}, {"frequency_cm-1": 307, "symmetry": "Bg", "kinetic_energy_and_motion": "O 87%"}, {"frequency_cm-1": 321, "symmetry": "Ag", "kinetic_energy_and_motion": "Ca 51%, O 49%"}, {"frequency_cm-1": 375, "symmetry": "Bg", "kinetic_energy_and_motion": "O 97%"}, {"frequency_cm-1": 392, "symmetry": "Ag", "kinetic_energy_and_motion": "O 94%"}, {"frequency_cm-1": 455, "symmetry": "Bg", "kinetic_energy_and_motion": "O 98%"}, {"frequency_cm-1": 512, "symmetry": "Bg", "kinetic_energy_and_motion": "O 99%; stretches Ru–O"}, {"frequency_cm-1": 587, "symmetry": "Ag", "kinetic_energy_and_motion": "O 99%; stretches Ru–O"}, {"frequency_cm-1": 606, "symmetry": "Ag", "kinetic_energy_and_motion": "O 100%; stretches Ru–O"}, {"frequency_cm-1": 682, "symmetry": "Bg", "kinetic_energy_and_motion": "O 100%; stretches Ru–O"}], "optical_modes_by_where_symmetry_allows_them": {"Raman": "9Ag + 9Bg", "infrared": "11Au + 10Bu"}}, "structure": {"cell": {"a": 6.587, "b": 5.392, "c": 5.359, "beta": 112.57}, "sites": [["Ca", "4e", 0.3018, 0.0145, 0.6794], ["Ru", "2a", 0, 0, 0], ["O", "4e", 0.04, 0.6962, 0.8229], ["O", "4e", 0.3313, 0.0541, 0.1442]], "relaxed_in": "r²SCAN", "starting_structure": "a calculated one from the Materials Project"}, "ground_state": {"method": "r²SCAN", "program": "dft", "energy_above_hull_meV_per_atom": 24, "magnetic_order": "ferromagnetic"}, "notes_on_the_results": {"notes": ["In r²SCAN the crystal has no gap, so any laser would be in resonance.", "A separate calculation of its harmonic spectrum, by frozen waves, found no imaginary mode at its own wavevectors.", "The remaining notes are on the crystal's structure and ground state.", "The crystal's relaxation began in space group Cmce with 14 atoms in the primitive cell, and didn't keep that symmetry.", "The gap depends on the magnetic order: on the k-points of the final runs in r²SCAN, an order with opposed spins at +6.4 meV per Ru has a gap of about 0.6 eV, where the given order has none.", "The ground state leaves out spin–orbit coupling, which is strong on Ru, and can change or remove the moments, and with them the order and any gap."]}, "run_times": {"this_property": ["r²SCAN finite-difference Γ-point phonons with their ground state (14 atoms, 540 k-points, spin-polarised): 56 min on 16 vCPUs (AMD EPYC)."]}}